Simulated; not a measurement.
{"step": "CHCHO* → HCO* + CH*", "face": "Ir(100)", "about": "Part of a network of reactions for the thermal atomic layer deposition of Ir on itself. The slab was cut from the crystal at rev-vdW-DF2's lattice (a = 3.859 Å), and is 7.7 Å thick, with its lowest 60% of atoms held. In rev-vdW-DF2 its surface energy is 22% above that of the lowest face that was tried, (111). In rev-vdW-DF2's tests of this slab with Cl, CO and an adatom, a finer k-mesh than the energies' moved an energy of adsorption by up to 0.009 eV (0.5%), a wider cell (where the site was the same) by 0.02 eV (0.9%), and more held layers by 0.06 eV (3.3%), where the percentages are of those energies' mean size. This face is as it was cut. A real clean Ir(100) takes on a denser, nearly hexagonal top layer, which many adsorbates undo, and which wasn't calculated.", "method": "Plane-wave PAW DFT in our DFT code. rev-vdW-DF2 made the structures and vibrations, from starts that learned potentials proposed, and r²SCAN+rVV10, optB88-vdW and RPBE are single points on those structures. optB88-vdW is close kin to rev-vdW-DF2, so their agreement shows little, and RPBE has no dispersion, so it binds large fragments too weakly. A star marks what is adsorbed. Each fragment is alone in its cell on a clean face, where a film that grows is crowded and rough. Energies are electronic, with no zero-point energy unless they say so. The slab is Ir80, with its lowest 48 atoms held, in a cell of 1.19 nm² by 25 Å, with a dipole correction. Its k-mesh is 2×2 shifted for structures and 3×3 shifted for energies, which are extrapolated from a Gaussian smearing of 0.2 eV. Each energy had a search for lower electronic states. rev-vdW-DF2's also tested for a magnet, and the other methods have spin only where it found one. Wavenumbers are with the slab held still, so by the reduced mass the stretch of a bond to one of its atoms is too low, by up to about half where that atom is much the lighter. Reactants and products are each at their lowest found, and apart, from runs that aren't among those timed here. Atoms count as bonded within 1.22 times the sum of their covalent radii plus 0.1 Å, and hollows of different stacking aren't told apart.", "search": "The learned potential PET-MAD began 18 scans and 40 guesses with the bonds half made, and refined the lowest, which it also tried at 24 other places. Another learned potential climbed from 32 copies of the lowest tops. DFT tried 3 of the lowest paths, and a lower one may exist. Moves between sites and conformers are taken to be faster than the step. One calculator jumped between all these structures, which is the likely cause of any warning on its trajectory's energy.", "known_errors": ["Against 15 barriers of small molecules on Ru, Rh, Ir and NiAl, derived from measurements (three are those of functionals that match molecular beams, one of them RPBE), the mean absolute error was 0.41 eV (46% of the mean size) in rev-vdW-DF2, 0.50 (55%) in r²SCAN+rVV10, 0.35 (39%) in optB88-vdW and 0.16 (18%) in RPBE. On average rev-vdW-DF2 put the 7 from the gas 0.56 eV (77%) too low, the 5 splittings on the surface 0.29 eV (31%) too low and the 3 recombinations 0.28 eV (22%) too high. In rev-vdW-DF2, 29 differences between them of over 0.2 eV (0.87 on average) were 58% off, and 86% had the right sign. So rev-vdW-DF2 missed our pass mark (0.2 eV and 25%, with differences under 50% off and 85% right in sign). RPBE met it. Trends between faces are barely tested. No measured case had a halogen, a precursor or a large ligand, or was on Mo or a silicide.", "A random 162 steps were searched again on PET-MAD alone, about three times as hard and from another seed. In rev-vdW-DF2 its top was over 0.1 eV lower (about 14% of a typical barrier) in 24, and that much higher in 11. Only 10 of the lower ones were converged saddles that lead to the products, and those were at most 0.5 eV lower.", "As a test of the program alone, VASP made r²SCAN+rVV10 single points on the same structures for 1099 steps of smaller fragments without spin. Its barriers differed from our DFT code's by a mean 0.004 eV (0.6% of their mean size), and by at most 0.03."], "outcome": "The top is a saddle that was converged on DFT's forces, with a negative curvature along its mode. DFT relaxations from its two sides gave the structures before and after it. Those could stop at 0.05 eV/Å, so either may be a shelf and no true minimum.", "top_above_the_reactants_eV": {"rev-vdW-DF2": 1.0, "r²SCAN+rVV10": 1.11, "optB88-vdW": 1.01, "RPBE": 0.88, "range": "0.23 eV, 23% of their mean size (0.11 eV without RPBE)"}, "reaction_energy_eV": {"rev-vdW-DF2": -0.62, "r²SCAN+rVV10": -0.67, "optB88-vdW": -0.52, "RPBE": -0.6, "range": "0.15 eV, 25% of their mean size (0.15 eV without RPBE)", "signs": "agree"}, "rates": {"about": "By transition-state theory, at kT/h over the highest in free energy of the top and the two sides, with no tunnelling, diffusion or count of equivalent paths. Where two fragments meet, a constant is per site, and is to be multiplied by both coverages. The adsorbate's atoms vibrate harmonically on a rigid slab, with imaginary modes and those under 50 cm⁻¹ raised to that, which understates the entropy of what is loosely bound.", "°C": [200, 300, 400], "forward": {"rev-vdW-DF2_zero_point_change_to_the_top_eV": -0.08, "rev-vdW-DF2_prefactor_over_the_top_at_300_°C_per_s": "9.6e+12", "log10_rate_constant_per_s": {"rev-vdW-DF2": [3.1, 4.8, 6.1], "r²SCAN+rVV10": [1.9, 3.9, 5.3], "optB88-vdW": [3.0, 4.8, 6.1], "RPBE": [4.3, 5.9, 7.0], "range": [2.4, 2.0, 1.7], "range_without_RPBE": [1.2, 0.9, 0.8]}}, "backward": {"rev-vdW-DF2_zero_point_change_to_the_top_eV": 0.01, "rev-vdW-DF2_prefactor_over_the_top_at_300_°C_per_s": "1.2e+13", "log10_rate_constant_per_s": {"rev-vdW-DF2": [-4.4, -1.4, 0.8], "r²SCAN+rVV10": [-6.1, -2.7, -0.3], "optB88-vdW": [-3.3, -0.5, 1.6], "RPBE": [-2.9, -0.1, 1.9], "range": [3.2, 2.6, 2.2], "range_without_RPBE": [2.8, 2.2, 1.9]}}}, "in_rev-vdW-DF2": {"apart": {"CHCHO*": "C to 2 Ir; C to 1 Ir; O to 2 Ir", "CH*": "C to 4 Ir", "HCO*": "C to 2 Ir; O to 2 Ir"}, "along_the_path": {"before": {"eV_against_the_top_on_the_structures_mesh": -1.0, "parting_C1–C3_Å": 1.42, "bonded": "C to 2 Ir; C to 1 Ir; O to 2 Ir"}, "top": {"eV_against_the_top_on_the_structures_mesh": 0.0, "parting_C1–C3_Å": 1.88, "bonded": "C to 2 Ir; C to 1 Ir; O to 1 Ir"}, "after": {"eV_against_the_top_on_the_structures_mesh": -1.29, "parting_C1–C3_Å": 2.92, "bonded": "C to 4 Ir; C to 1 Ir; O to 1 Ir"}}, "at_the_top": {"bonds_to_the_slab_Å": {"C1–Ir(s)": [1.93, 2.03], "C3–Ir(s)": [2.02], "O5–Ir(s)": [2.06]}, "own_bonds_Å": {"C1–H2": 1.1, "C1–C3": 1.88, "C3–H4": 1.1, "C3–O5": 1.28}, "bader_charge_e": -0.52, "bader_charges_e": {"C1": -0.34, "H2": 0.1, "C3": 0.64, "H4": 0.09, "O5": -1.0}, "work_function_eV": {"clean": 5.81, "with_it": 5.38}, "d_band_centre_of_the_bonded_atoms_when_clean_eV": -2.02, "largest_move_of_a_slab_atom_Å": 0.25, "wavenumbers_cm-1": "480i 143 236 350 413 435 565 616 678 831 950 1240 1288 2967 3011", "structure_Å": "C1 0.00 0.00 1.49; H2 0.09 0.57 2.43; C3 -1.43 -1.11 2.01; H4 -1.74 -0.64 2.96; O5 -1.34 -2.39 2.02; Ir(s) 1.31 -0.32 0.11; Ir(s) -1.56 -0.22 0.20; Ir(s) -1.45 -3.08 0.08"}}, "run_times": ["a search for a fragment's poses with the learned potential PET-MAD (85 atoms): 655 s on 16 vCPUs (AMD EPYC).", "a search for a step's saddles with the learned potential PET-MAD (85 atoms): 1,673 s on 16 vCPUs (AMD EPYC).", "rev-vdW-DF2 search for a saddle and its ends in our DFT code, with the learned potential PET-MAD choosing the steps (85 atoms): 1,266 s on 16 vCPUs (Intel Xeon).", "rev-vdW-DF2 relaxation of a slab in our DFT code (80 atoms): 58 s on 16 vCPUs (Intel Xeon).", "rev-vdW-DF2 single point on a slab in our DFT code, with a search for lower electronic states, 3 runs (80 to 85 atoms): 29 to 813 s each on 16 vCPUs (AMD EPYC, Intel Xeon).", "r²SCAN+rVV10 single point on a slab in our DFT code, with a search for lower electronic states, 2 runs (80 to 85 atoms): 193 to 252 s each on 16 vCPUs (AMD EPYC).", "optB88-vdW single point on a slab in our DFT code, with a search for lower electronic states, 2 runs (80 to 85 atoms): 49 to 169 s each on 16 vCPUs (AMD EPYC, Intel Xeon).", "RPBE single point on a slab in our DFT code, with a search for lower electronic states, 2 runs (80 to 85 atoms): 56 to 214 s each on 16 vCPUs (AMD EPYC, Intel Xeon).", "searches for saddles and their ends with a learned potential, and not DFT (85 atoms): 10 s on one shared H100.", "rev-vdW-DF2 force constants of an adsorbate by finite differences in our DFT code (85 atoms): 1,110 s on 16 vCPUs (Intel Xeon)."]}